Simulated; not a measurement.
{"formula": "Mn4AuC2As", "space_group": "P-6m2", "property": "magnetic moments under pressure", "method": {"name": "r²SCAN, from cells of slightly less and more volume with the shape and atoms relaxed, at 0 K", "program": "dft", "known_error": "In our tests of r²SCAN on three strongly magnetic metals, the net moment's fall with pressure was within 12% of the measured one in two of them, but three times too small in YFe₂, and in 29 crystals whose d ln m/d ln V was 1 or more, another meta-GGA found no magnetic order in half, and typically differed by a factor of two in the rest."}, "notes": ["r²SCAN can give V, Cr or Mn moments that are too large, or that the real metal lacks, and may then make it far too soft. In one test, on ten metals in which a third or more of the atoms were of those elements and had at least 1 μB, three bulk moduli were 24 to 43% below the measured ones, and the rest within 18%.", "The values leave out spin–orbit coupling.", "The remaining notes are on the crystal's structure and ground state.", "r²SCAN can give a metal moments that are too large, or that the real one lacks, and can choose the wrong order."], "caution": "The crystal's structure or ground state is in some doubt; see the notes after the results.", "structure": {"cell": {"a": 3.032, "c": 11.865}, "sites": [["Mn", "2g", 0, 0, 0.3531], ["Mn", "2h", "1/3", "2/3", 0.1816], ["Au", "1a", 0, 0, 0], ["C", "2i", "2/3", "1/3", 0.2579], ["As", "1d", "1/3", "2/3", 0.5]], "relaxed_in": "r²SCAN", "starting_structure": "a calculated one from the Open Quantum Materials Database"}, "values": {"log_moment_slope_with_log_volume": 1.1, "hydrostatic_bulk_modulus_GPa": 165}, "ground_state": {"method": "r²SCAN", "program": "dft", "energy_above_hull_meV_per_atom": 201, "magnetic_order": "ferrimagnetic", "kind_of_order_is_decided_in_this_method": false}, "notes_on_the_results": {"notes": ["With 2% less and more volume (steps of 0.02 in ln V), and the shape and atoms relaxed, in the same magnetic order, the pressure changes by +3.49 and −3.10 GPa, which is a bulk modulus of 165 GPa. Each 1% of volume changes a by 0.34% and c by 0.31%.", "The integral of the spin density's size, which is 1.41 μB per atom, changes by −2.14% when squeezed and by +2.26% when stretched, so d ln m/d ln V is 1.10. The net moment changes by +0.002 and −0.003 μB per formula unit.", "The remaining notes are on the crystal's structure and ground state.", "Its opposed Mn moments are equal, as in an antiferromagnet, and it counts as ferrimagnetic only because no symmetry relates their sites.", "Against the structure on which the magnetic orders were first compared, the lowest one's relaxation strains the crystal by up to 2.9% and shifts atoms by up to 0.05 Å."]}, "run_times": {"this_property": ["r²SCAN relaxation in a fixed cell, 7 runs (8 atoms, 1,280 k-points, spin-polarised): from 11 s (1 step) to 36 s (2 steps) on 16 vCPUs (Intel Xeon), summing to 2.9 min."]}}